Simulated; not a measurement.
{"formula": "YPS4", "space_group": "P2_1/c", "property": "refractive index and optical absorption", "method": {"name": "r²SCAN+rVV10 by independent particles, moved to HSE06's gap, without excitons, local fields, phonons or spin–orbit coupling", "program": "dft", "known_error": "In our tests on 54 crystals with direct gaps over 1.2 eV, it missed the refractive index measured below the gap by 3% on average, while Abbe numbers were about a quarter too high, and absorption near the edge was often only half the measured."}, "notes": ["Local fields would lower the index and the absorption most for light polarised perpendicular to its layers. In our tests on four layered semiconductors, that index less the one within the layers was 0.2 to 0.6 too high, so a large birefringence may be half the real one, and a small one many times too small or of the wrong sign.", "The onsets share the error of HSE06's gap. In our tests on 150 semiconductors to which it gave 1 to 4 eV, HSE06 missed the measured gap by 0.3 eV on average, and was up to about 1 eV too narrow in ionic ones.", "The remaining notes are on the crystal's structure and ground state.", "The gap in r²SCAN+rVV10 is typically 20 to 30% too narrow, by our tests."], "caution": "The crystal's structure or ground state is in some doubt; see the notes after the results.", "values": {"refractive_index_at_long_wavelengths": 2.28, "electronic_permittivity": 5.22, "refractive_index_at_589_nm": 2.38, "refractive_index_at_589_nm_by_polarisation": {"nearly perpendicular to the bc plane": 2.3, "along b": 2.38, "at 6° from c": 2.46}, "birefringence_at_long_wavelengths": 0.132, "birefringence_at_589_nm": 0.155, "abbe_number": 18, "onset_of_direct_absorption_at_1_per_μm_eV": 3.53, "onset_above_band_gap_eV": 0.37, "onset_of_direct_absorption_at_10_per_μm_eV": 4.16, "direct_absorption_at_589_nm_per_μm": 0, "efficiency_of_an_ideal_solar_cell_0.5_μm_thick_by_direct_absorption_percent": 1.5}, "structure": {"cell": {"a": 8.265, "b": 6.468, "c": 12.674, "beta": 122.96}, "sites": [["Y", "4e", 0.063, 0.1798, 0.1662], ["P", "4e", 0.205, 0.2274, 0.4668], ["S", "4e", 0.0811, 0.7388, 0.5903], ["S", "4e", 0.2391, 0.5425, 0.8949], ["S", "4e", 0.2568, 0.0507, 0.8727], ["S", "4e", 0.3775, 0.2474, 0.6541]], "relaxed_in": "r²SCAN+rVV10", "starting_structure": "a calculated one from the Open Quantum Materials Database"}, "ground_state": {"method": "r²SCAN+rVV10", "program": "dft", "energy_above_hull_meV_per_atom": 11, "magnetic_order": "none"}, "notes_on_the_results": {"notes": ["Every transition is moved up by 0.71 eV, which makes the least direct gap 3.16 eV, as in HSE06. That is also its band gap.", "The transition across r²SCAN+rVV10's least direct gap, at Γ, is weak: its Kane energy 2|p|²/m is 0.08 eV, as a mean over polarisations. The first transition at that point whose mean Kane energy is 1 eV or more lies 1.24 eV higher.", "Direct absorption that is under 1 per μm, but can still matter in a thick piece, begins at the least direct gap of 3.16 eV.", "Some polarisation reaches 1 per μm at 3.35 eV, and at 3.55 eV all of them do, a spread of 0.20 eV. The first polarisation lies at 28° from c and the last at 54° from a, 83° apart.", "Up to 10 eV, the mean ε₂, smoothed by 0.1 eV, has a peak of 8.0 at 7.5 eV.", "Sunlight (AM1.5G) offers 1.2 mA/cm² above the band gap of 3.16 eV, of which a film 500 nm thick on a mirror, with no reflection at its front, absorbs 0.6. With only the radiative loss of a perfect absorber with that gap, a film's efficiency would be 1.5%.", "The remaining notes are on the crystal's structure and ground state.", "The crystal lies 11 meV per atom above another structure of this formula, a measured one (COD 1536859) in space group I4_1/acd."]}, "run_times": {"this_property": ["HSE06 single point with band energies (24 atoms, 18 k-points, bands at 6 k-points): 20 s on 32 vCPUs (AMD EPYC).", "r²SCAN+rVV10 single point with independent-particle optics (24 atoms, 36 k-points, 18-point k-mesh for the optics, 205 bands, k·p interpolation between the k-points): 30 s on 16 vCPUs (AMD EPYC).", "r²SCAN+rVV10 single point with independent-particle optics (24 atoms, 36 k-points, 1 k-point for the optics, 61 empty bands): 19 s on 16 vCPUs (AMD EPYC).", "Together these used 24 vCPU-minutes."]}}